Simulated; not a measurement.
{"formula": "Sc8MgZr2", "space_group": "C2/m", "property": "relaxed structure and formation energy", "method": {"name": "r²SCAN", "program": "dft", "known_error": "On alloys and other crystals with few anions or none in our tests, it missed measured formation enthalpies by 0.05 eV per atom and volumes by 1.5% on average. Its competing phases and elements may have used any of our builds. Put on one zero, their energies agreed within 0.13 meV per atom in nine of ten, but about one magnetic run in fifty ended in another state."}, "notes": ["A learned potential took the relaxation's first steps, and DFT finished it. No distortion of lower symmetry was looked for, except any that an order of spins or orbitals brings, so the crystal may be unstable against one.", "The hull is built from a list of measured and predicted phases of these elements, in the same method. Most of those were relaxed by a learned potential and then loosely by DFT, which in a few left the potential's cell as it was.", "In our tests the cohesive energies of 22 transition metals missed by 0.4 eV per atom on average, and a compound carries its elements' errors in proportion.", "The states at the Fermi level are averaged over about 0.1 eV.", "A label such as Sc1 counts that element's sites, in the structure's order.", "The formation energy is relative to hcp Sc (ferromagnetic in r²SCAN, unlike the real metal; the moments lower that metal by about 40 meV per Sc atom), hcp Mg and ω-Zr (lower in r²SCAN than its usual form).", "Our list of phases has no other structure of this formula, so none was compared.", "r²SCAN can give a metal moments that are too large, or that the real one lacks, and can choose the wrong order."], "caution": "Some of these results are doubtful; see the notes after them.", "structure": {"cell": {"a": 16.822, "b": 4.525, "c": 7.339, "beta": 105.39}, "sites": [["Sc", "4i", 0.0957, 0, 0.4539], ["Sc", "4i", 0.1842, 0, 0.9098], ["Sc", "4i", 0.3581, 0, 0.8098], ["Sc", "4i", 0.4535, 0, 0.2801], ["Mg", "2a", 0, 0, 0], ["Zr", "4i", 0.2757, 0, 0.371]], "relaxed_in": "r²SCAN", "before_relaxation": {"source": "a calculated one from the Alexandria database", "space_group": "C2/m", "cell": {"a": 16.635, "b": 4.51, "c": 7.308, "beta": 105.44}, "sites": [["Sc", "4i", 0.0957, 0, 0.4546], ["Sc", "4i", 0.184, 0, 0.9082], ["Sc", "4i", 0.3588, 0, 0.8111], ["Sc", "4i", 0.4528, 0, 0.2801], ["Mg", "2a", 0, 0, 0], ["Zr", "4i", 0.2763, 0, 0.3706]]}}, "values": {"formation_energy_eV_per_atom": 0.045, "energy_above_hull_meV_per_atom": 58, "cohesive_energy_eV_per_atom": 4.07, "band_gap_eV": 0.0, "states_at_fermi_level_per_eV_per_atom": 1.1, "unenhanced_sommerfeld_coefficient_mJ_per_K2_per_mol_of_atoms": 2.59, "density_g_per_cm3": 3.49, "volume_Å3_per_atom": 24.48, "magnetic_order": "antiferromagnetic", "kind_of_order_is_decided_in_this_method": true, "net_moment_μB_per_formula_unit": 0.0, "dimensions_of_bonding": 3, "is_polar": false, "nearest_neighbours_Å": {"Sc–Zr": 3.15, "Sc–Sc": 3.19, "Sc–Mg": 3.29}, "neighbours": {"Sc1": "3 Zr (2 at 3.16 and 1 at 3.24 Å), 8 Sc at 3.20 to 3.46 Å and 1 Mg at 3.29 Å [cuboctahedron]", "Sc2": "8 Sc at 3.20 to 3.28 Å, 3 Zr (2 at 3.25 and 1 at 3.33 Å) and 1 Mg at 3.34 Å [cuboctahedron]", "Sc3": "3 Zr (1 at 3.15 and 2 at 3.22 Å), 7 Sc (3 at 3.20, 2 at 3.26 and 2 at 3.40 Å) and 2 Mg at 3.32 Å [cuboctahedron]", "Sc4": "9 Sc at 3.19 to 3.40 Å, 1 Zr at 3.23 Å and 2 Mg at 3.29 Å [cuboctahedron]", "Mg": "12 Sc (6 at 3.29, 4 at 3.32 and 2 at 3.34 Å) [cuboctahedron]", "Zr": "10 Sc at 3.15 to 3.33 Å and 2 Zr at 3.21 Å [cuboctahedron]"}, "lowest_mixture_of_other_formulas": [{"formula": "Sc", "share_of_atoms": 0.534}, {"formula": "Sc2MgZr", "space_group": "P4/mmm", "share_of_atoms": 0.364, "formation_energy_eV_per_atom": -0.032, "structure_is_from": "OQMD"}, {"formula": "ScZr8", "space_group": "P6/mmm", "share_of_atoms": 0.102, "formation_energy_eV_per_atom": -0.02, "structure_is_by_analogy": true}], "energy_above_that_mixture_meV_per_atom": 58}, "notes_on_the_results": {"notes": ["In its magnetic order, a distortion shifts atoms by up to 0.01 Å, which is averaged out in the structure that is given."]}, "run_times": {"relaxation_and_ground_state": ["The learned potential PET-MAD, first guess at the structure, which DFT may not use (11 atoms): 11 s on 4 vCPUs (AMD EPYC).", "r²SCAN single point (11 atoms, 48 k-points, spin-polarised): 25 s on 4 vCPUs (AMD EPYC).", "r²SCAN single point, 38 runs: from 9 s (11 atoms, 200 k-points, light settings) to 8.1 min (22 atoms, 192 k-points, spin-polarised) on 16 vCPUs (AMD EPYC), summing to 39 min.", "r²SCAN relaxation, 3 runs (spin-polarised): from 43 s (11 atoms, 160 k-points, 5 steps) to 1.7 min (22 atoms, 80 k-points, 6 steps) on 16 vCPUs (AMD EPYC), summing to 3.4 min.", "r²SCAN single point, 10 runs (spin-polarised, light settings): from 1.7 min (11 atoms, 200 k-points) to 5.6 min (22 atoms, 120 k-points) on 16 vCPUs (AMD EPYC), summing to 29 min.", "r²SCAN single point with band energies (22 atoms, 192 k-points, bands at 258 k-points, spin-polarised): 8.1 min on 16 vCPUs (AMD EPYC).", "Together these used 21 vCPU-hours."]}}